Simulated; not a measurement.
{"formula": "Li6CrCl8", "space_group": "I4/mmm", "property": "electric field gradients and quadrupole couplings", "method": {"name": "r²SCAN+U (U = 1 eV on Cr)", "program": "dft", "known_error": "In our tests on 74 crystals, none a known magnet or with a U, 83 quadrupole couplings lay typically 10% from the measured ones, but small ones can be far off, and in four salts with nearly degenerate d orbitals Fe's Mössbauer splittings were mostly 1.6 to 3 times too large."}, "notes": ["The gradients are for atoms at rest. Vzz is the tensor's principal value of largest size. A coupling is the size of eQVzz/h, for the isotope's tabulated quadrupole moment Q (Stone, IAEA, INDC(NDS)-0833, 2021). A site's number counts its element's sites in the structure's order.", "The gradients are those of the magnetic state, whose order, uneven filling of the orbitals or slight distortion can give a site a gradient or an asymmetry that the structure's symmetry forbids. Where it makes a site's atoms differ, the largest is given. An NQR line leaves out the hyperfine field of that order, which would split it.", "The remaining notes are on the crystal's structure and ground state.", "In our tests on five chlorides and bromides, the gap in r²SCAN with a U was up to 1.5 eV too narrow.", "r²SCAN+U can choose the wrong magnetic order, or give one to a crystal that really has none.", "With a U, an order of the d orbitals can distort a crystal far more than it really does."], "caution": "The crystal's structure or ground state is in some doubt; see the notes after the results.", "structure": {"cell": {"a": 7.184, "c": 10.532}, "sites": [["Li", "4c", 0, 0.5, 0], ["Li", "8f", 0.25, 0.25, 0.25], ["Cr", "2a", 0, 0, 0], ["Cl", "4d", 0, 0.5, 0.25], ["Cl", "4e", 0, 0, 0.2566], ["Cl", "8h", 0.2382, 0.2382, 0]], "relaxed_in": "r²SCAN+U (U = 1 eV on Cr)", "starting_structure": "a calculated one from the Alexandria database"}, "values": {"sites": {"Li1": {"Vzz_1e21_V_per_m2": 0.012, "asymmetry": 0.5, "isotope": "7Li", "quadrupole_coupling_size_MHz": 0.011, "highest_NQR_line_MHz": 0.006}, "Li2": {"Vzz_1e21_V_per_m2": 0.048, "asymmetry": 0.64, "isotope": "7Li", "quadrupole_coupling_size_MHz": 0.046, "highest_NQR_line_MHz": 0.025}, "Cr": {"Vzz_1e21_V_per_m2": -8.58, "asymmetry": 0.0, "isotope": "53Cr", "quadrupole_coupling_size_MHz": 31.1, "highest_NQR_line_MHz": 15.6}, "Cl1": {"Vzz_1e21_V_per_m2": 0.3, "asymmetry": 0.0, "Vzz_axis": "along c (towards a neighbouring Li)", "isotope": "35Cl", "quadrupole_coupling_size_MHz": 0.597, "highest_NQR_line_MHz": 0.299}, "Cl2": {"Vzz_1e21_V_per_m2": -1.05, "asymmetry": 0.0, "Vzz_axis": "along c (towards a neighbouring Cr)", "isotope": "35Cl", "quadrupole_coupling_size_MHz": 2.07, "highest_NQR_line_MHz": 1.03}, "Cl3": {"Vzz_1e21_V_per_m2": 3.68, "asymmetry": 0.13, "Vzz_axis": "at right angles to c (towards a neighbouring Cr)", "isotope": "35Cl", "quadrupole_coupling_size_MHz": 7.27, "highest_NQR_line_MHz": 3.65}}}, "ground_state": {"method": "r²SCAN+U", "program": "dft", "energy_above_hull_meV_per_atom": 8, "magnetic_order": "ferromagnetic"}, "notes_on_the_results": {"notes": ["By Löwdin's projections, Cl1's p orbital along the axis of Vzz holds 1.92 electrons, and the two across it 1.92 each on average; Cl2's p orbital along the axis of Vzz holds 1.91 electrons, and the two across it 1.91 each on average; Cl3's p orbital along the axis of Vzz holds 1.82 electrons, and the two across it 1.92 each on average. These counts move charge from anions to cations, so they compare only between sites with like neighbours, and to about 0.03 electron. In our tests an imbalance of under 0.2 electron followed the gradient poorly.", "The remaining notes are on the crystal's structure and ground state.", "The crystal's relaxation began in space group Fm-3m with 15 atoms in the primitive cell, and didn't keep that symmetry.", "The spins lie 7.2 Å or more apart and hardly couple, so they would be paramagnetic at all but the lowest temperatures.", "The electrons with a U may settle in several states, and this is the lowest that a search found in this cell."]}, "run_times": {"this_property": ["r²SCAN+U single point with electric field gradients (15 atoms, 256 k-points, spin-polarised): 7 s on 16 vCPUs (AMD EPYC).", "r²SCAN+U single point (15 atoms, 256 k-points, spin-polarised): 25 s on 16 vCPUs (Intel Xeon).", "Together these used 8.5 vCPU-minutes."]}}